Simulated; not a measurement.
{"formula": "Pd3AuIn", "space_group": "Cmcm", "property": "optical response and colour of a metal", "method": {"name": "r²SCAN", "program": "dft", "known_error": "In our tests on 21 metals, its reflectance near 633 nm missed the measured one by 4 percentage points in the median, but by 19 to 28 in copper, TiN and AuAl₂, and in an earlier test by 38 in VN."}, "notes": ["The spectrum is that of independent particles, without local fields or spin–orbit coupling. The free electrons' damping isn't calculated, but taken as 0.1 eV. The transitions between bands are smeared by 0.1 eV, and their lifetimes, which would smooth peaks and dips, are left out.", "A reflectance is a flat surface's at normal incidence, and the colour is that of its mirror reflection in daylight. They and ε are means over polarisations. The film is free-standing and has that mean ε, and the sunlight is AM1.5G. The sphere is far smaller than the wavelength, and a value for a range is a mean over photon energy.", "r²SCAN puts the filled d bands of Au too high, so any transitions from them begin too low, in a true metal by some tenths of an eV.", "The lowest plasmon is taken as the first energy at which ε₁ rises through zero with an ε₂ under 2, or under 5 if that zero is sharp."], "structure": {"cell": {"a": 4.613, "b": 12.71, "c": 5.716}, "sites": [["Pd", "4c", 0, 0.0003, 0.25], ["Pd", "8f", 0, 0.1874, 0.5032], ["Au", "4c", 0, 0.3802, 0.25], ["In", "4c", 0, 0.6184, 0.25]], "relaxed_in": "r²SCAN", "starting_structure": "a calculated one from the Alexandria database"}, "values": {"unscreened_plasma_energy_of_free_electrons_eV": 5.54, "least_unscreened_plasma_energy_over_polarisations_eV": 5.41, "polarisation_of_plasmon_and_onset": "none, as they are those of the mean ε", "lowest_plasmon_eV": null, "interband_onset_eV": null, "reflectance_percent": {"450 nm": 52, "550 nm": 57, "633 nm": 60, "650 nm": 60}, "permittivity_at_633_nm": {"ε1": -6.9, "ε2": 17}, "interband_ε2": {"0.5 eV": 48, "0.75 eV": 35, "1 eV": 24, "1.25 eV": 20, "1.5 eV": 19, "2 eV": 16, "3 eV": 11, "5 eV": 5.1}, "plasmonic_quality_−ε1/ε2_at_633_nm": 0.4, "colour_CIELAB": {"L*": 80, "a*": 1, "b*": 5, "C*": 5}, "sunlight_absorbed_by_an_opaque_piece_percent": 36, "daylight_through_a_10_nm_film_percent": 28, "width_of_hyperbolic_range_eV": 0.0, "absorption_of_a_small_sphere_in_water_um2_per_um3": {"400 to 700 nm": 19, "700 to 1350 nm": 5.8}, "mean_interband_ε2_from_800_to_2500_nm": 28}, "ground_state": {"method": "r²SCAN", "program": "dft", "energy_above_hull_meV_per_atom": 88, "magnetic_order": "none"}, "notes_on_the_results": {"notes": ["The free electrons' plasma energy is 5.54 eV (5.4 along a, 5.8 along b and 5.4 along c). The mean ε₁ first rises through zero at 7.17 eV, but with an ε₂ of 3.3 that is too damped to count as a plasmon. With such a loss a zero counts only if its width is under a fifth of its energy, and this one's width is more than that energy. The mean ε has no plasmon up to 24 eV.", "The mean ε₂ of the transitions between bands is already over 1 at 0.3 eV, the lowest energy that is looked at, so no onset is given.", "At 633 nm, by axis, ε is −11 + 22i along a, −6.5 + 14i along b and −2.7 + 15i along c. Depending on the polarisation, it reflects 67% along a, 59% along b and 53% along c, a contrast of 14 points.", "The absorption of a small sphere of it in water has no strong, clear peak between 0.5 and 5 eV, but rises to 89 μm² per μm³ by 5 eV. The sphere's plasmon needs ε₁ near −3.5 and a small ε₂.", "From 6.55 eV to 7.75 eV, ε₁ is negative for one polarisation and positive for another. But to count as hyperbolic it has to be larger in size than ε₂ in both, and no such range is 0.05 eV wide. Within that stretch it comes nearest at 6.92 eV, where ε is 0.24 + 3.4i along a, −0.02 + 3.6i along b and −0.42 + 3.5i along c."]}, "run_times": {"this_property": ["r²SCAN single point with independent-particle optics (10 atoms, 420 k-points, 210-point k-mesh for the optics, 169 bands, k·p interpolation between the k-points): 98 s on 4 vCPUs (AMD EPYC)."]}}